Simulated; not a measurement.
{"formula": "Ba2CdTe3", "space_group": "Pnma", "property": "electric field gradients and quadrupole couplings", "method": {"name": "r²SCAN+rVV10", "program": "dft", "known_error": "In our tests on 74 crystals, 83 quadrupole couplings of various elements lay typically 10% from the measured ones, and within 25% four times in five, though small ones can be far off."}, "notes": ["The gradients are for atoms at rest. Vzz is the tensor's principal value of largest size. A coupling is the size of eQVzz/h, for the isotope's tabulated quadrupole moment Q (Stone, IAEA, INDC(NDS)-0833, 2021). A site's number counts its element's sites in the structure's order.", "Spin–orbit coupling is left out, which can move the gradients at and beside Te. In our tests it moved some heavy elements' by next to nothing, and Bi's in Bi₂Se₃ by over half.", "The remaining notes are on the crystal's structure and ground state.", "The gap in r²SCAN+rVV10 is typically 20 to 30% too narrow, by our tests.", "With spin–orbit coupling a gap in r²SCAN+rVV10 is usually too narrow, so it needn't be nearer the real one than the gap without."], "caution": "Some of these results are doubtful; see the notes after them.", "structure": {"cell": {"a": 9.846, "b": 4.761, "c": 19.136}, "sites": [["Ba", "4c", 0.0734, 0.25, 0.2133], ["Ba", "4c", 0.2463, 0.25, 0.9616], ["Cd", "4c", 0.1301, 0.25, 0.6357], ["Te", "4c", 0.0115, 0.25, 0.403], ["Te", "4c", 0.1936, 0.25, 0.7794], ["Te", "4c", 0.3872, 0.25, 0.5714]], "relaxed_in": "r²SCAN+rVV10", "starting_structure": "a measured one from the Crystallography Open Database"}, "values": {"sites": {"Ba1": {"Vzz_1e21_V_per_m2": -3.46, "asymmetry": 0.9, "Vzz_axis": "along b", "isotope": "137Ba", "quadrupole_coupling_size_MHz": 19.7, "highest_NQR_line_MHz": 11.1}, "Ba2": {"Vzz_1e21_V_per_m2": -3.21, "asymmetry": 0.33, "Vzz_axis": "at 44° to its shortest bond (to Te)", "isotope": "137Ba", "quadrupole_coupling_size_MHz": 18.3, "highest_NQR_line_MHz": 9.32}, "Cd": {"Vzz_1e21_V_per_m2": -1.3, "asymmetry": 0.64}, "Te1": {"Vzz_1e21_V_per_m2": -23.1, "asymmetry": 0.93}, "Te2": {"Vzz_1e21_V_per_m2": 21.2, "asymmetry": 0.1}, "Te3": {"Vzz_1e21_V_per_m2": 20.4, "asymmetry": 0.02}}}, "ground_state": {"method": "r²SCAN+rVV10", "program": "dft", "energy_above_hull_meV_per_atom": 0, "magnetic_order": "none"}, "notes_on_the_results": {"notes": ["Where the asymmetry is near 1, Vzz's sign and axis say little.", "The remaining notes are on the crystal's structure and ground state.", "The ground state's band edges weren't searched for again with spin–orbit coupling, so its gap with that may be too wide."]}, "run_times": {"this_property": ["r²SCAN+rVV10 single point with electric field gradients (24 atoms, 40 k-points): 28 s on 16 vCPUs (AMD EPYC)."]}}